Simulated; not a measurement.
{"material": "β-Al₀.₇₅In₀.₅Ga₀.₇₅O₃/β-In₀.₂₅Ga₁.₇₅O₃ on β-In₀.₂₅Ga₁.₇₅O₃(010)", "family": "junctions of β-Ga₂O₃'s alloys", "design": {"substrate": "beta-In0.25Ga1.75O3", "face": "010", "first": "beta-Al0.75In0.5Ga0.75O3", "second": "beta-In0.25Ga1.75O3"}, "junction": "β-Al₀.₇₅In₀.₅Ga₀.₇₅O₃/β-In₀.₂₅Ga₁.₇₅O₃ on β-In₀.₂₅Ga₁.₇₅O₃(010)", "structure": "β-gallia", "substrate": "β-In₀.₂₅Ga₁.₇₅O₃", "face": "(010)", "method": {"program": "dft", "version": "0.2.0 for most permittivities and relaxations of superlattices", "settings": "PAW at 520 eV. Each layer is relaxed in r²SCAN as a strained bulk crystal. Its band edges are those of a dielectric-dependent hybrid, which is PBE0 with its share of exact exchange set once to the inverse of the layer's electronic permittivity in r²SCAN. r²SCAN adds the shifts from a finer k-mesh and from spin–orbit coupling. The potentials at the atoms of an r²SCAN superlattice line up the two layers, whose middles are held while the interfaces relax, and the barriers are the mean of its two interfaces'."}, "check_against_measurements": {"summary": "The barrier for electrons was compared with 10 measured junctions of β-(Al,Ga)₂O₃ on β-Ga₂O₃ (Bhuiyan et al., 2020, 2021 and 2023; Wakabayashi et al., 2018), each a valence offset from photoemission plus measured gaps, with up to 52% Al, which was rounded to eighths. Its mean error was 0.07 eV in a value and 0.12 eV in a change between two junctions, but nine of the ten come from one laboratory and are uncertain by 0.15 to 0.2 eV, and four are on (100), which isn't offered here since its calculated value depends by up to 0.2 eV on where the alloy's cell is cut. The barrier for holes, on which the type of alignment rests, failed its check, and the face's effect, alloys with In or more Al, other substrates and the gaps are unchecked.", "properties": {"barrier for electrons": {"bar": "met", "least_change_taken_as_resolved": "0.2 eV"}}, "failed": {"barrier for holes": "an error in a change of 0.133 eV, against a bar of 0.06 and 0.125 for predicting no change"}}, "warnings": "An alloy is one small ordered cell, the interfaces are undoped, and the atoms don't vibrate. Whether a layer could be grown, or would relax its strain, separate or take another structure, is untested.", "definitions": "The barrier for electrons is the second layer's conduction edge less the first's, and that for holes is the first's valence edge less the second's. Of the four methods, the last is the result, and the only one that the check against measurements speaks of. The substrate only sets the lattice in the plane. Strain is positive under tension, against a lattice that in an alloy is interpolated linearly between calculated ones.", "barriers_from_the_first_layer_into_the_second_eV": {"r²SCAN": {"electrons": -0.23, "holes": 0.181}, "HSE06": {"electrons": -0.167, "holes": 0.183}, "dielectric-dependent hybrid": {"electrons": -0.24, "holes": 0.044}, "that hybrid with spin–orbit coupling": {"electrons": -0.24, "holes": 0.043}}, "calculated_alignment": "between straddling and staggered, as one barrier is under 0.1 eV", "layers": [{"material": "β-Al₀.₇₅In₀.₅Ga₀.₇₅O₃", "is_an_ordered_model_of_an_alloy": true, "strains_along_the_cell_vectors_in_the_plane_percent": [0.31, -0.11], "principal_strains_in_the_plane_percent": [-0.4, 0.43], "strain_along_the_growth_percent": 0.19, "mean_bonds_A": {"In–O": 2.14, "Al–O": 1.977, "Al–O in tetrahedra": 1.802, "Ga–O in tetrahedra": 1.841}, "electronic_permittivity_r2scan": 3.53, "share_of_exact_exchange": 0.283, "orbitals_of_the_edges_r2scan": {"valence": {"O 2p": 0.97, "Al 3p": 0.011, "Ga 4p": 0.005}, "conduction": {"O 2s": 0.272, "O 2p": 0.107, "In 5s": 0.233, "In 5p": 0.016, "Al 3s": 0.092, "Al 3p": 0.006, "Ga 4s": 0.269, "Ga 4p": 0.006}}, "gap_eV": {"r²SCAN": 2.83, "HSE06": 3.896, "dielectric-dependent hybrid": 4.942, "that hybrid with spin–orbit coupling": 4.944}, "structure_before_relaxing_A": {"symbols": ["O", "O", "O", "O", "O", "O", "O", "O", "O", "O", "O", "O", "In", "In", "Al", "Al", "Al", "Ga", "Ga", "Ga"], "cell": [[5.861, 0.0, 0.0], [-2.865968, 12.101253, 0.0], [0.0, 0.0, 3.08369]], "positions": [[0.171825, 1.996707, 0.0], [2.803931, 2.093517, 0.0], [0.084757, 6.002222, 0.0], [2.910275, 6.099032, 0.0], [0.191102, 10.007736, 0.0], [2.823207, 10.104546, 0.0], [4.343259, 0.048405, 1.541845], [1.624086, 3.95711, 1.541845], [4.256191, 4.05392, 1.541845], [-1.261159, 8.047333, 1.541845], [1.370947, 8.144143, 1.541845], [-1.348227, 12.052848, 1.541845], [3.046217, 4.114426, 0.0], [-0.051185, 7.986827, 0.0], [1.381799, 1.9362, 1.541845], [1.613233, 10.165053, 1.541845], [4.401558, 1.089113, 0.0], [-1.406526, 11.01214, 0.0], [0.026458, 4.961514, 1.541845], [2.968574, 7.139739, 1.541845]]}, "structure_after_relaxing_A": {"symbols": ["O", "O", "O", "O", "O", "O", "O", "O", "O", "O", "O", "O", "In", "In", "Al", "Al", "Al", "Ga", "Ga", "Ga"], "cell": [[5.861, 0.0, 0.0], [-2.865968, 12.101253, 0.0], [0.0, 0.0, 3.089757]], "positions": [[0.153476, 1.776117, 0.0], [2.770985, 1.875066, 0.0], [0.125809, 5.882575, 0.0], [2.891908, 6.210448, 0.0], [0.277417, 10.212416, 0.0], [2.77954, 10.303496, 0.0], [4.365641, 0.109139, 1.544878], [1.47914, 3.71504, 1.544878], [4.353554, 3.954342, 1.544878], [-1.351518, 8.164051, 1.544878], [1.514955, 8.369403, 1.544878], [-1.366099, 12.0554, 1.544878], [2.976905, 4.037767, 0.0], [0.032596, 8.039989, 0.0], [1.304171, 1.768708, 1.544878], [1.652975, 10.358629, 1.544878], [4.382489, 1.014539, 0.0], [-1.398767, 11.066415, 0.0], [0.033793, 4.872505, 1.544878], [2.971352, 7.226485, 1.544878]]}}, {"material": "β-In₀.₂₅Ga₁.₇₅O₃", "is_an_ordered_model_of_an_alloy": true, "strains_along_the_cell_vectors_in_the_plane_percent": [0.0, 0.0], "principal_strains_in_the_plane_percent": [0.0, 0.0], "strain_along_the_growth_percent": 0.03, "mean_bonds_A": {"In–O": 2.141, "Ga–O": 2.011, "Ga–O in tetrahedra": 1.848}, "electronic_permittivity_r2scan": 3.82, "share_of_exact_exchange": 0.262, "orbitals_of_the_edges_r2scan": {"valence": {"O 2p": 0.984, "Ga 3d": 0.011}, "conduction": {"O 2s": 0.308, "O 2p": 0.015, "In 5s": 0.106, "Ga 4s": 0.559, "Ga 4p": 0.011}}, "gap_eV": {"r²SCAN": 2.782, "HSE06": 3.912, "dielectric-dependent hybrid": 4.746, "that hybrid with spin–orbit coupling": 4.747}, "structure_before_relaxing_A": {"symbols": ["O", "O", "O", "O", "O", "O", "O", "O", "O", "O", "O", "O", "In", "Ga", "Ga", "Ga", "Ga", "Ga", "Ga", "Ga"], "cell": [[5.861, 0.0, 0.0], [-2.865968, 12.101253, 0.0], [0.0, 0.0, 3.086]], "positions": [[0.171825, 1.996707, 0.0], [2.803931, 2.093517, 0.0], [0.084757, 6.002222, 0.0], [2.910275, 6.099032, 0.0], [0.191102, 10.007736, 0.0], [2.823207, 10.104546, 0.0], [4.343259, 0.048405, 1.543], [1.624086, 3.95711, 1.543], [4.256191, 4.05392, 1.543], [-1.261159, 8.047333, 1.543], [1.370947, 8.144143, 1.543], [-1.348227, 12.052848, 1.543], [3.046217, 4.114426, 0.0], [-0.051185, 7.986827, 0.0], [1.381799, 1.9362, 1.543], [1.613233, 10.165053, 1.543], [4.401558, 1.089113, 0.0], [-1.406526, 11.01214, 0.0], [0.026458, 4.961514, 1.543], [2.968574, 7.139739, 1.543]]}, "structure_after_relaxing_A": {"symbols": ["O", "O", "O", "O", "O", "O", "O", "O", "O", "O", "O", "O", "In", "Ga", "Ga", "Ga", "Ga", "Ga", "Ga", "Ga"], "cell": [[5.861, 0.0, 0.0], [-2.865968, 12.101253, 0.0], [0.0, 0.0, 3.086981]], "positions": [[0.136097, 1.854593, 0.0], [2.745886, 1.959608, 0.0], [0.1395, 6.067991, 0.0], [2.956919, 6.281229, 0.0], [0.186594, 10.015025, 0.0], [2.810455, 10.108569, 0.0], [4.326819, 0.004316, 1.54349], [1.513977, 3.885846, 1.54349], [4.414574, 4.054143, 1.54349], [-1.205242, 8.082825, 1.54349], [1.381438, 8.207431, 1.54349], [-1.386282, 11.984936, 1.54349], [3.024133, 4.14363, 0.0], [-0.011925, 8.022356, 0.0], [1.319384, 1.822645, 1.54349], [1.597009, 10.188692, 1.54349], [4.357974, 1.011979, 0.0], [-1.42324, 10.978329, 0.0], [0.061855, 5.051211, 1.54349], [3.004398, 7.287177, 1.54349]]}}], "superlattice": {"thicknesses_A": {"β-Al₀.₇₅In₀.₅Ga₀.₇₅O₃": 10.8, "β-In₀.₂₅Ga₁.₇₅O₃": 10.8}, "atoms_held": [2, 5, 9, 12, 16, 19, 22, 25, 29, 32, 36, 39, 44, 47, 50, 53, 58, 61, 64, 67, 71, 74, 78, 81, 85, 88, 93, 96, 100, 103, 107, 110, 113, 116, 121, 124, 127, 130, 135, 138], "structure_before_relaxing_A": {"symbols": ["O", "O", "O", "O", "O", "O", "O", "O", "O", "O", "O", "O", "O", "O", "O", "O", "O", "O", "O", "O", "O", "O", "O", "O", "O", "O", "O", "O", "O", "O", "O", "O", "O", "O", "O", "O", "O", "O", "O", "O", "O", "O", "In", "In", "In", "In", "In", "In", "In", "Al", "Al", "Al", "Al", "Al", "Al", "Al", "Al", "Al", "Al", "Al", "Ga", "Ga", "Ga", "Ga", "Ga", "Ga", "Ga", "Ga", "Ga", "Ga", "O", "O", "O", "O", "O", "O", "O", "O", "O", "O", "O", "O", "O", "O", "O", "O", "O", "O", "O", "O", "O", "O", "O", "O", "O", "O", "O", "O", "O", "O", "O", "O", "O", "O", "O", "O", "O", "O", "O", "O", "O", "O", "In", "In", "In", "Ga", "Ga", "Ga", "Ga", "Ga", "Ga", "Ga", "Ga", "Ga", "Ga", "Ga", "Ga", "Ga", "Ga", "Ga", "Ga", "Ga", "Ga", "Ga", "Ga", "Ga", "Ga", "Ga", "Ga", "Ga"], "cell": [[5.861, 0.0, 0.0], [-2.865968, 12.101253, 0.0], [0.0, 0.0, 21.618583]], "positions": [[0.153476, 1.776117, 0.0], [0.153476, 1.776117, 3.089757], [0.153476, 1.776117, 6.179514], [0.153476, 1.776117, 9.269271], [2.770985, 1.875066, 3.089757], [2.770985, 1.875066, 6.179514], [2.770985, 1.875066, 9.269271], [0.125809, 5.882575, 0.0], [0.125809, 5.882575, 3.089757], [0.125809, 5.882575, 6.179514], [0.125809, 5.882575, 9.269271], [2.891908, 6.210448, 3.089757], [2.891908, 6.210448, 6.179514], [2.891908, 6.210448, 9.269271], [0.277417, 10.212416, 0.0], [0.277417, 10.212416, 3.089757], [0.277417, 10.212416, 6.179514], [0.277417, 10.212416, 9.269271], [2.77954, 10.303496, 3.089757], [2.77954, 10.303496, 6.179514], [2.77954, 10.303496, 9.269271], [4.365641, 0.109139, 1.544878], [4.365641, 0.109139, 4.634635], [4.365641, 0.109139, 7.724392], [1.47914, 3.71504, 1.544878], [1.47914, 3.71504, 4.634635], [1.47914, 3.71504, 7.724392], [1.47914, 3.71504, 10.814149], [4.353554, 3.954342, 1.544878], [4.353554, 3.954342, 4.634635], [4.353554, 3.954342, 7.724392], [-1.351518, 8.164051, 1.544878], [-1.351518, 8.164051, 4.634635], [-1.351518, 8.164051, 7.724392], [-1.351518, 8.164051, 10.814149], [1.514955, 8.369403, 1.544878], [1.514955, 8.369403, 4.634635], [1.514955, 8.369403, 7.724392], [-1.366099, 12.0554, 1.544878], [-1.366099, 12.0554, 4.634635], [-1.366099, 12.0554, 7.724392], [-1.366099, 12.0554, 10.814149], [2.976905, 4.037767, 0.0], [2.976905, 4.037767, 3.089757], [2.976905, 4.037767, 6.179514], [2.976905, 4.037767, 9.269271], [0.032596, 8.039989, 3.089757], [0.032596, 8.039989, 6.179514], [0.032596, 8.039989, 9.269271], [1.304171, 1.768708, 1.544878], [1.304171, 1.768708, 4.634635], [1.304171, 1.768708, 7.724392], [1.652975, 10.358629, 1.544878], [1.652975, 10.358629, 4.634635], [1.652975, 10.358629, 7.724392], [1.652975, 10.358629, 10.814149], [4.382489, 1.014539, 0.0], [4.382489, 1.014539, 3.089757], [4.382489, 1.014539, 6.179514], [4.382489, 1.014539, 9.269271], [-1.398767, 11.066415, 3.089757], [-1.398767, 11.066415, 6.179514], [-1.398767, 11.066415, 9.269271], [0.033793, 4.872505, 1.544878], [0.033793, 4.872505, 4.634635], [0.033793, 4.872505, 7.724392], [2.971352, 7.226485, 1.544878], [2.971352, 7.226485, 4.634635], [2.971352, 7.226485, 7.724392], [2.971352, 7.226485, 10.814149], [0.136097, 1.854593, 12.35764], [0.136097, 1.854593, 15.444621], [0.136097, 1.854593, 18.531602], [2.745886, 1.959608, 12.35764], [2.745886, 1.959608, 15.444621], [2.745886, 1.959608, 18.531602], [2.745886, 1.959608, 0.0], [0.1395, 6.067991, 12.35764], [0.1395, 6.067991, 15.444621], [0.1395, 6.067991, 18.531602], [2.956919, 6.281229, 12.35764], [2.956919, 6.281229, 15.444621], [2.956919, 6.281229, 18.531602], [2.956919, 6.281229, 0.0], [0.186594, 10.015025, 12.35764], [0.186594, 10.015025, 15.444621], [0.186594, 10.015025, 18.531602], [2.810455, 10.108569, 12.35764], [2.810455, 10.108569, 15.444621], [2.810455, 10.108569, 18.531602], [2.810455, 10.108569, 0.0], [4.326819, 0.004316, 10.814149], [4.326819, 0.004316, 13.90113], [4.326819, 0.004316, 16.988111], [4.326819, 0.004316, 20.075092], [1.513977, 3.885846, 13.90113], [1.513977, 3.885846, 16.988111], [1.513977, 3.885846, 20.075092], [4.414574, 4.054143, 10.814149], [4.414574, 4.054143, 13.90113], [4.414574, 4.054143, 16.988111], [4.414574, 4.054143, 20.075092], [-1.205242, 8.082825, 13.90113], [-1.205242, 8.082825, 16.988111], [-1.205242, 8.082825, 20.075092], [1.381438, 8.207431, 10.814149], [1.381438, 8.207431, 13.90113], [1.381438, 8.207431, 16.988111], [1.381438, 8.207431, 20.075092], [-1.386282, 11.984936, 13.90113], [-1.386282, 11.984936, 16.988111], [-1.386282, 11.984936, 20.075092], [3.024133, 4.14363, 12.35764], [3.024133, 4.14363, 15.444621], [3.024133, 4.14363, 18.531602], [-0.011925, 8.022356, 12.35764], [-0.011925, 8.022356, 15.444621], [-0.011925, 8.022356, 18.531602], [-0.011925, 8.022356, 0.0], [1.319384, 1.822645, 10.814149], [1.319384, 1.822645, 13.90113], [1.319384, 1.822645, 16.988111], [1.319384, 1.822645, 20.075092], [1.597009, 10.188692, 13.90113], [1.597009, 10.188692, 16.988111], [1.597009, 10.188692, 20.075092], [4.357974, 1.011979, 12.35764], [4.357974, 1.011979, 15.444621], [4.357974, 1.011979, 18.531602], [-1.42324, 10.978329, 12.35764], [-1.42324, 10.978329, 15.444621], [-1.42324, 10.978329, 18.531602], [-1.42324, 10.978329, 0.0], [0.061855, 5.051211, 10.814149], [0.061855, 5.051211, 13.90113], [0.061855, 5.051211, 16.988111], [0.061855, 5.051211, 20.075092], [3.004398, 7.287177, 13.90113], [3.004398, 7.287177, 16.988111], [3.004398, 7.287177, 20.075092]]}, "structure_after_relaxing_A": {"symbols": ["O", "O", "O", "O", "O", "O", "O", "O", "O", "O", "O", "O", "O", "O", "O", "O", "O", "O", "O", "O", "O", "O", "O", "O", "O", "O", "O", "O", "O", "O", "O", "O", "O", "O", "O", "O", "O", "O", "O", "O", "O", "O", "In", "In", "In", "In", "In", "In", "In", "Al", "Al", "Al", "Al", "Al", "Al", "Al", "Al", "Al", "Al", "Al", "Ga", "Ga", "Ga", "Ga", "Ga", "Ga", "Ga", "Ga", "Ga", "Ga", "O", "O", "O", "O", "O", "O", "O", "O", "O", "O", "O", "O", "O", "O", "O", "O", "O", "O", "O", "O", "O", "O", "O", "O", "O", "O", "O", "O", "O", "O", "O", "O", "O", "O", "O", "O", "O", "O", "O", "O", "O", "O", "In", "In", "In", "Ga", "Ga", "Ga", "Ga", "Ga", "Ga", "Ga", "Ga", "Ga", "Ga", "Ga", "Ga", "Ga", "Ga", "Ga", "Ga", "Ga", "Ga", "Ga", "Ga", "Ga", "Ga", "Ga", "Ga", "Ga"], "cell": [[5.861, 0.0, 0.0], [-2.865968, 12.101253, 0.0], [0.0, 0.0, 21.618583]], "positions": [[0.129623, 1.788052, 0.08006], [0.155313, 1.768696, 3.09642], [0.153476, 1.776117, 6.179514], [0.120502, 1.788426, 9.19861], [2.774387, 1.88937, 3.0734], [2.770985, 1.875066, 6.179514], [2.784763, 1.901096, 9.229405], [0.151096, 6.054323, 0.024642], [0.160109, 5.893936, 3.108645], [0.125809, 5.882575, 6.179514], [0.145217, 5.899145, 9.246619], [2.937189, 6.25801, 3.056469], [2.891908, 6.210448, 6.179514], [2.934275, 6.267479, 9.302899], [0.214788, 10.0683, 0.053755], [0.270821, 10.195426, 3.090198], [0.277417, 10.212416, 6.179514], [0.26645, 10.179813, 9.264551], [2.782606, 10.266881, 3.092153], [2.77954, 10.303496, 6.179514], [2.777358, 10.235225, 9.25717], [4.349363, 0.064981, 1.566544], [4.365641, 0.109139, 4.634635], [4.357211, 0.08269, 7.70695], [1.490212, 3.758877, 1.539608], [1.47914, 3.71504, 4.634635], [1.491156, 3.723985, 7.726298], [1.506979, 3.831048, 10.815293], [4.38772, 4.014176, 1.547603], [4.353554, 3.954342, 4.634635], [4.352237, 3.968371, 7.724098], [-1.262126, 8.115756, 1.389938], [-1.351518, 8.164051, 4.634635], [-1.34673, 8.172695, 7.740977], [-1.272278, 8.125229, 10.974997], [1.461984, 8.322399, 1.461884], [1.514955, 8.369403, 4.634635], [1.498767, 8.359044, 7.733933], [-1.359778, 12.052483, 1.542319], [-1.366099, 12.0554, 4.634635], [-1.36779, 12.050737, 7.731101], [-1.367779, 12.004684, 10.817718], [3.020619, 4.079216, -0.005927], [2.985436, 4.077975, 3.07869], [2.976905, 4.037767, 6.179514], [2.997075, 4.088717, 9.280059], [0.015712, 8.026543, 3.048579], [0.032596, 8.039989, 6.179514], [0.008189, 8.020189, 9.319567], [1.327307, 1.788172, 1.57886], [1.304171, 1.768708, 4.634635], [1.318553, 1.776342, 7.701369], [1.617456, 10.296444, 1.570448], [1.652975, 10.358629, 4.634635], [1.643271, 10.326896, 7.710616], [1.612839, 10.278699, 10.780107], [4.375875, 1.007211, 0.056621], [4.38112, 1.011728, 3.091414], [4.382489, 1.014539, 6.179514], [4.366772, 1.002258, 9.228879], [-1.406137, 11.06263, 3.088646], [-1.398767, 11.066415, 6.179514], [-1.414638, 11.033425, 9.258895], [0.061957, 4.955895, 1.519309], [0.033793, 4.872505, 4.634635], [0.040824, 4.872706, 7.721555], [2.990405, 7.265819, 1.489161], [2.971352, 7.226485, 4.634635], [2.970243, 7.239047, 7.727962], [2.984948, 7.270094, 10.868488], [0.132021, 1.849389, 12.340741], [0.136097, 1.854593, 15.444621], [0.1391, 1.839839, 18.546185], [2.743633, 1.938668, 12.367964], [2.745886, 1.959608, 15.444621], [2.746373, 1.952936, 18.533914], [2.792306, 1.906061, 0.050284], [0.136579, 6.066809, 12.340716], [0.1395, 6.067991, 15.444621], [0.14814, 6.071362, 18.536721], [2.928154, 6.237199, 12.386244], [2.956919, 6.281229, 15.444621], [2.955111, 6.271551, 18.526154], [2.93301, 6.22625, -0.027255], [0.210372, 10.063998, 12.312291], [0.186594, 10.015025, 15.444621], [0.191224, 10.026692, 18.546687], [2.770138, 10.211613, 12.290061], [2.810455, 10.108569, 15.444621], [2.799963, 10.13806, 18.555283], [2.786496, 10.217016, 0.077199], [4.348432, 0.039985, 10.736585], [4.324978, 0.018747, 13.8927], [4.326819, 0.004316, 16.988111], [4.338842, 0.068261, 20.156785], [1.508043, 3.881349, 13.90475], [1.513977, 3.885846, 16.988111], [1.503352, 3.856708, 20.088699], [4.392145, 4.0056, 10.820402], [4.419373, 4.059582, 13.906155], [4.414574, 4.054143, 16.988111], [4.422147, 4.050075, 20.074701], [-1.209195, 8.095027, 13.918678], [-1.205242, 8.082825, 16.988111], [-1.202073, 8.08421, 20.057566], [1.45326, 8.318131, 10.903124], [1.392096, 8.224837, 13.89464], [1.381438, 8.207431, 16.988111], [1.400539, 8.232143, 20.08833], [-1.392104, 11.977124, 13.902172], [-1.386282, 11.984936, 16.988111], [-1.374618, 11.983284, 20.081543], [3.019001, 4.097903, 12.371766], [3.024133, 4.14363, 15.444621], [3.02342, 4.123398, 18.534869], [0.010307, 8.059944, 12.408309], [-0.011925, 8.022356, 15.444621], [-0.005299, 8.035732, 18.52487], [0.018879, 8.056361, -0.048436], [1.29396, 1.80065, 10.7684], [1.314356, 1.80982, 13.890172], [1.319384, 1.822645, 16.988111], [1.293542, 1.803317, 20.121531], [1.61087, 10.218333, 13.877834], [1.597009, 10.188692, 16.988111], [1.612919, 10.243399, 20.120071], [4.356986, 0.995349, 12.319586], [4.357974, 1.011979, 15.444621], [4.355457, 1.001386, 18.55627], [-1.421667, 10.988297, 12.346453], [-1.42324, 10.978329, 15.444621], [-1.421395, 10.987945, 18.535805], [-1.411499, 11.010126, 0.028082], [0.047826, 4.977707, 10.841618], [0.06546, 5.054646, 13.896918], [0.061855, 5.051211, 16.988111], [0.06672, 5.053494, 20.081319], [3.008198, 7.277216, 13.904387], [3.004398, 7.287177, 16.988111], [3.01041, 7.270286, 20.070745]]}}, "run_times": ["r²SCAN relaxation of a strained layer in the DFT code, 2 runs (20 atoms): 73 to 83 s each on 16 vCPUs (AMD EPYC, Intel Xeon).", "r²SCAN bands and permittivity of a strained layer in the DFT code, 2 runs (20 atoms): 146 to 154 s each on 16 vCPUs (AMD EPYC, Intel Xeon).", "r²SCAN, HSE06, dielectric-dependent hybrid and spin–orbit levels of a strained layer in the DFT code, 2 runs (20 atoms): 131 to 136 s each on 16 vCPUs (Intel Xeon).", "r²SCAN relaxation of the superlattice (140 atoms): 181 s on 16 vCPUs (Intel Xeon)."]}